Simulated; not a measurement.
{"formula": "ZnF3", "space_group": "Pm-3m", "property": "electric field gradients and quadrupole couplings", "method": {"name": "r²SCAN", "program": "dft", "known_error": "In our tests on 74 crystals, 83 quadrupole couplings of various elements lay typically 10% from the measured ones, and within 25% four times in five, though small ones can be far off."}, "notes": ["The gradients are for atoms at rest. Vzz is the tensor's principal value of largest size."], "caution": "The crystal's structure or ground state is in some doubt; see the notes after the results.", "structure": {"cell": {"a": 3.795}, "sites": [["Zn", "1a", 0, 0, 0], ["F", "3d", 0.5, 0, 0]], "relaxed_in": "r²SCAN", "starting_structure": "a calculated one from the Alexandria database"}, "values": {"sites": {"Zn": {"Vzz_1e21_V_per_m2": 0.0}, "F": {"Vzz_1e21_V_per_m2": 25.3, "asymmetry": 0.0, "Vzz_axis": "along ⟨100⟩ (towards a neighbouring Zn)"}}}, "ground_state": {"method": "r²SCAN", "program": "dft", "energy_above_hull_meV_per_atom": 117, "magnetic_order": "none"}, "notes_on_the_results": {"notes": ["Among the atoms of F, Vzz lies along 3 different directions.", "By Löwdin's projections, F's p orbital along the axis of Vzz holds 1.67 electrons, and the two across it 1.98 each on average. These counts move charge from anions to cations, so they compare only between sites with like neighbours, and to about 0.03 electron. In our tests such counts followed large changes of a gradient, but not always those of about 10%.", "The remaining notes are on the crystal's structure and ground state.", "By the formula's charges, its anions' p bands have holes, which r²SCAN tends to spread too far. A real crystal would probably trap those, on single anions or between two, and so have a gap."]}, "run_times": {"this_property": ["r²SCAN single point with electric field gradients, 2 runs (4 atoms): 9 s (6,750 k-points) and 16 s (19,652 k-points) on 4 vCPUs (Intel Xeon).", "r²SCAN single point (4 atoms, 4,000 k-points): 9 s on 4 vCPUs (Intel Xeon).", "Together these used 2.3 vCPU-minutes."]}}